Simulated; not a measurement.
{"material": "Ni₃In", "family": "compounds of solder joints and wire bonds", "design": {"compound": "Ni3In", "pad": "Ni", "solder": "In"}, "formula": "Ni3In", "started_from": "a structure of the plain compound from a list of calculated crystals, which a learned potential may have relaxed", "space_group_of_that_start": "P6_3/mmc", "method": "r²SCAN, at 0 K, with the cell and atoms relaxed and without spin–orbit coupling", "check_against_measurements": {"summary": "For plain compounds the change of volume passed its check against diffraction, where differences between two missed by 1.6 percentage points (root mean square, 106 crystals), or 2.1 for those of Fe and Co (19). Differences in the heat missed calorimetry's by 11 kJ for each mole of atoms on 44 crystals, and by 9 on 8 of Fe and Co. Young's modulus was compared with measurements on 15, one of them calculated in another structure, while Fe₃Al, tried later, gave no value. The energy above rivals is unchecked.", "properties": {"change of volume": {"bar": "met", "least_change_taken_as_resolved": "2.2 percentage points"}, "heat of reaction": {"bar": "missed, with an error in a change of 11 kJ for each mole of atoms, against a bar of 8 and 27 for predicting no change", "least_change_taken_as_resolved": "11.1 kJ/mol of atoms"}, "Young's modulus": {"bar": "missed, with an error in a ratio of a factor of 1.33, against a bar of 1.22 and 1.58 for predicting no change", "least_change_taken_as_resolved": "34%"}}}, "warnings": "The compound is in the lowest of the ordered structures that were tried, which isn't always the one that is known, and it may form only when hot or under pressure. Most measured compounds of Cu, Ni, Fe and Co give out more heat than is calculated, so a positive heat needn't mean that one doesn't form. The rivals are the elements and a list of binary compounds, calculated in the same way, with no solid solutions or ternary compounds. Phonons aren't tested.", "volume_change_on_forming_from_the_solid_elements_percent": -12.37, "heat_of_formation_kJ_per_mole_of_atoms": -5.56, "energy_above_its_rivals_kJ_per_mole_of_atoms": 5.17, "rivals_lowest_mixture_by_shares_of_the_atoms": {"Ni": 0.5, "NiIn": 0.5}, "largest_move_of_an_atom_on_relaxing_angstrom": 0.01, "largest_strain_of_the_cells_shape_percent": 0.0, "passes_the_test_of_stability": true, "test_of_stability": "On relaxing, no atom moves by over 0.6 Å and the cell's shape strains by at most 12%. The crystal also lies at most 5 kJ for each mole of atoms above its rivals, or, if the compound without additives already lies above its own rivals, at most 5 kJ more than that.", "volume_cubic_angstrom_per_atom": 12.668, "density_g_per_cm3": 9.533, "structure_before_relaxing": {"cell_angstrom": [[5.3357, 0.0, 0.0], [-2.6678, 4.6209, 0.0], [0.0, 0.0, 4.2244]], "symbols": ["In", "In", "Ni", "Ni", "Ni", "Ni", "Ni", "Ni"], "fractional_positions": [[0.66667, 0.33333, 0.25], [0.33333, 0.66667, 0.75], [0.15677, 0.31354, 0.25], [0.68646, 0.84323, 0.25], [0.15677, 0.84323, 0.25], [0.84323, 0.68646, 0.75], [0.31354, 0.15677, 0.75], [0.84323, 0.15677, 0.75]]}, "structure_after_relaxing": {"cell_angstrom": [[5.2871, 0.0, 0.0], [-2.6436, 4.5788, 0.0], [0.0, 0.0, 4.1862]], "symbols": ["In", "In", "Ni", "Ni", "Ni", "Ni", "Ni", "Ni"], "fractional_positions": [[0.66667, 0.33333, 0.25], [0.33333, 0.66667, 0.75], [0.15604, 0.31209, 0.25], [0.68791, 0.84396, 0.25], [0.15604, 0.84396, 0.25], [0.84396, 0.68791, 0.75], [0.31209, 0.15604, 0.75], [0.84396, 0.15604, 0.75]]}, "hill_moduli_GPa": {"young": 171.2, "bulk": 167.2, "shear": 64.4}, "elastic_constants_in_the_relaxed_structures_axes_GPa": [[245.8, 130.1, 112.9, 0.0, -0.0, -0.0], [130.1, 245.8, 112.9, 0.0, -0.0, -0.0], [112.9, 112.9, 304.5, 0.0, 0.0, -0.0], [0.0, 0.0, 0.0, 60.9, -0.0, -0.0], [-0.0, -0.0, 0.0, -0.0, 60.9, -0.0], [-0.0, -0.0, -0.0, -0.0, -0.0, 57.8]], "elasticity": "Voigt order xx, yy, zz, yz, xz, xy, with engineering shears, from stresses under strains of about 1% with the atoms relaxed. The moduli are Hill's means for random grains.", "moments_from_a_parallel_start_bohr_magnetons": [-0.02, -0.02, 0.34, 0.34, 0.34, 0.34, 0.34, 0.34], "run_times": ["r²SCAN relaxation of the cell, 2 runs (8 atoms): 68 to 170 s each on 16 vCPUs (AMD EPYC).", "r²SCAN relaxation in a strained cell, 4 runs (8 atoms): 206 to 727 s each on 16 vCPUs (AMD EPYC).", "r²SCAN relaxation in a strained cell (8 atoms): 195 s on 60 vCPUs (AMD EPYC)."]}